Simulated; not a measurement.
{"formula": "Na2TlYCl6", "space_group": "R-3", "property": "spin–orbit splittings at the band edges", "method": {"name": "r²SCAN with spin–orbit coupling", "program": "dft", "known_error": "In our tests on 11 semiconductors with no atom heavier than tellurium, r²SCAN's split-off energies were typically 5% under the measured ones (in Carrier and Wei, arXiv:cond-mat/0403409), while its gaps are usually too narrow, and its spin splittings have had only one test against measurement (Sakano et al., arXiv:1205.3005)."}, "notes": ["The bands, and so the gap, were made self-consistent with spin–orbit coupling, with no atom moved.", "The crystal has an inversion, which with time reversal keeps every level twofold, so no band's spins are split.", "Coordinates of k are in the reciprocal axes of the conventional cell.", "The remaining notes are on the crystal's structure and ground state.", "The gap of a halide in r²SCAN+rVV10 is typically 25 to 35% too narrow, by our tests.", "With spin–orbit coupling a gap in r²SCAN+rVV10 is usually too narrow, so it needn't be nearer the real one than the gap without."], "structure": {"cell": {"a": 7.261, "c": 19.164}, "sites": [["Na", "6c", 0, 0, 0.3093], ["Tl", "3a", 0, 0, 0], ["Y", "3b", 0, 0, 0.5], ["Cl", "18f", 0.0236, 0.2995, 0.4164]], "relaxed_in": "r²SCAN+rVV10", "starting_structure": "a calculated one, made by putting other elements into a structure from the Materials Project or the Crystallography Open Database and relaxing it with the learned potential PET-OMat"}, "values": {"r²SCAN_gap_without_the_coupling_eV": 4.8, "r²SCAN_gap_with_the_coupling_eV": 4.48, "valence_top_at": "zone-boundary point k = (0, 0, 1.5)", "conduction_bottom_at": "zone-boundary point k = (0.5, 0, 0.5)", "valence_spin_splitting_meV": 0, "valence_spin_splitting_coefficient_α_eV_Å": 0, "conduction_spin_splitting_meV": 0, "conduction_spin_splitting_coefficient_α_eV_Å": 0}, "ground_state": {"method": "r²SCAN+rVV10", "program": "dft", "energy_above_hull_meV_per_atom": 54, "magnetic_order": "none"}, "notes_on_the_results": {"notes": ["Without the coupling, the conduction edge at the zone-boundary point k = (0.5, 0, 0.5) has three levels within 298 meV. With it, the second pair of levels there lies 448 meV higher than the first, and the third 598 meV higher. The closest fit to one threefold level has a split-off energy of 481 meV. That doesn't count as a value, since without the coupling another level lies 637 meV higher, and the coupling here may be strong enough to mingle the two.", "Without the coupling, the valence edge isn't a threefold level that lies clear of the other bands, so it gets no split-off energy."]}, "run_times": {"this_property": ["r²SCAN single point, 2 runs (10 atoms): 7 s (50 k-points) and 11 s (5×5×5 k-mesh) on 4 vCPUs (Intel Xeon).", "r²SCAN single point with band energies, 2 runs (10 atoms, 50 k-points): 8 s (bands at 11 k-points) and 12 s (bands at 42 k-points) on 4 vCPUs (Intel Xeon).", "r²SCAN+SOC single point with band energies (10 atoms, 50 k-points, with a search for the band edges over many further k-points): 12 s on 16 vCPUs (Intel Xeon).", "Together these used 5.7 vCPU-minutes."]}}